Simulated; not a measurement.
{"formula": "Sr2HfO4", "space_group": "P4_2/ncm", "property": "orbital make-up of the electronic states", "method": {"name": "r²SCAN, with Löwdin's projections of the states", "program": "our DFT code", "known_error": "In our tests on 61 crystals, our DFT code and VASP agreed within 0.05 eV on a centre and 1 point on a share nine times in ten, but another choice of orbitals often changes a share by 10 to 60% of itself, and typically moves a centre by 0.1 eV, or by 0.3 for an early metal's d and 0.7 for a metal's p."}, "notes": ["Our DFT code projects the states on free atoms' orbitals, made orthogonal by Löwdin's method, and our own script averages over energy, so counts and shares are approximate.", "A shell's centre is the mean energy of the middle 80% of its filled states, over all its element's atoms, and its marks are the means around their 10% and 90% points. Its count includes its share of the bonds, so a formally empty shell has one too.", "What a shell has below the lowest energy that is counted, as in the 2s bands of N, O and F, is left out, so its count can be short.", "Energies are from the valence-band top, and states are counted down to −12 eV. A shell may have gaps between its marks, so its centre is a mean and needn't be a level. Weight in a distant band can pull a mark far out, and the centre too.", "The shares of the highest filled and the lowest empty state are means over any states that are degenerate with them. Those within 0.3 eV can differ, since a flatter band nearby can outweigh that state.", "The rest of the states lies in shells that aren't named, such as most elements' outer s, or in no orbital, as between the atoms. Most metals' empty p shells aren't projected on, so their neighbours' counts and shares take in part of that weight.", "The empty d shell of Sr is projected on for the shares, and not for the counts.", "The d shell of Sr is wide enough to take in part of the neighbours' states, so its weight in the filled states can be too high.", "These states are calculated without spin–orbit coupling, which would split Hf 5d.", "The remaining notes are on the crystal's structure and ground state.", "The gap in r²SCAN is typically 20 to 30% too narrow, by our tests."], "values": {"filled_shells": {"Hf 5d": {"electrons_per_atom": 1.8, "centre_eV": -2.65, "lower_mark_eV": -3.8, "upper_mark_eV": -1.4}, "O 2p": {"electrons_per_atom": 5.2, "centre_eV": -1.43, "lower_mark_eV": -3.2, "upper_mark_eV": -0.2}}, "shares_within_0.3_eV_of_the_valence_band_top_percent": {"O 2p": 93, "Sr 4d": 4, "the rest": 3}, "shares_within_0.3_eV_of_the_conduction_band_bottom_percent": {"Hf 5d": 82, "Sr 4d": 15, "O 2p": 2, "the rest": 1}, "shares_of_the_highest_filled_state_percent": {"O 2p": 95, "Sr 4d": 3, "the rest": 2}, "shares_of_the_lowest_empty_state_percent": {"Hf 5d": 82, "Sr 4d": 17, "the rest": 1}}, "structure": {"origin_choice": 2, "cell": {"a": 5.821, "c": 12.575}, "sites": [["Sr", "8i", 0.0139, 0.0139, 0.1483], ["Hf", "4c", 0, 0, 0.5], ["O", "4a", 0.75, 0.25, 0], ["O", "4e", 0.25, 0.25, 0.4736], ["O", "8i", 0.0444, 0.0444, 0.6636]], "relaxed_in": "r²SCAN", "starting_structure": "a calculated one from the Materials Project"}, "ground_state": {"method": "r²SCAN", "program": "our DFT code", "energy_above_hull_meV_per_atom": 11, "magnetic_order": "none"}, "run_times": {"this_property": ["Our DFT code, r²SCAN single point with density of states, 2 runs (28 atoms, 75 k-points, 500-point k-mesh for the density of states): 39 to 44 s each on 16 vCPUs (AMD EPYC).", "Of these, the runs added for the analysis of the shells (methods run: r²SCAN) used 10 vCPU-minutes.", "Of these, the runs added for the analysis of the band edges (methods run: r²SCAN) used 12 vCPU-minutes.", "A calculation may also rest on runs that weren't added for it."]}}